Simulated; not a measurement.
{"formula": "Cs2SnI6", "space_group": "Fm-3m", "property": "the gap in a hybrid made for molecules, with unscreened exchange at long range", "method": {"name": "a long-range corrected hybrid, starting from the crystal as relaxed in r²SCAN+rVV10", "program": "dft", "settings": {"hybrid": "LC-wPBE"}, "run_in": "LC-ωPBE", "as_run": ["The DFT code calculated the crystal as relaxed in r²SCAN+rVV10, with no atom moved, in LC-ωPBE, which has no exact exchange at short range and 100% at long range, on PBE."], "in_general": "CAM-B3LYP (Yanai et al., 2004) and LC-ωPBE (Vydrov and Scuseria, 2006) lack a crystal's screening. Spin–orbit coupling and zero-point motion are left out. Allowing for those, in our tests CAM-B3LYP's gaps were 1 to 3 eV too wide in semiconductors and main-group oxides, and LC-ωPBE's 4 to 5, reaching 5 and 7 with partly filled d shells. CAM-B3LYP was within about 1 eV in alkali halides and alkaline-earth fluorides. The DFT code gives the levels and the moments. Our own scripts find the band edges, taking levels between the k-mesh's points from a like hybrid of shorter range.", "caveats": ["Spin–orbit coupling, which is left out, may narrow this gap. In our tests on 207 iodides, pooled over methods from PBE and r²SCAN to hybrids and G₀W₀, it took 0.2 eV off the gap in the median, and up to 0.5."]}, "notes": ["The DFT code calculated the crystal as relaxed in r²SCAN+rVV10, with no atom moved, in LC-ωPBE, which has no exact exchange at short range and 100% at long range, on PBE."], "structure": {"cell": {"a": 11.613}, "sites": [["Cs", "8c", 0.25, 0.25, 0.25], ["Sn", "4a", 0, 0, 0], ["I", "24e", 0.2474, 0, 0]], "relaxed_in": "r²SCAN+rVV10", "starting_structure": "a measured one from the Crystallography Open Database"}, "values": {"band_gap_by_LC-ωPBE_in_eV": 5.2}, "notes_on_the_results": {"notes": ["Band gap (LC-ωPBE): 5.20 eV, direct, at Γ. Spin–orbit coupling, which is left out, may narrow this gap. In our tests on 207 iodides, pooled over methods from PBE and r²SCAN to hybrids and G₀W₀, it took 0.2 eV off the gap in the median, and up to 0.5. r²SCAN+rVV10's own gap is 0.26 eV, and direct."]}, "run_times": {"this_calculation": ["LC-ωPBE single point (9 atoms, 4×4×4 k-mesh): 75 s on 16 vCPUs (AMD EPYC)."]}}